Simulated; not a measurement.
{"formula": "C18H12Br2MnN6", "space_group": "P-1", "property": "magnetocrystalline anisotropy and orbital moments", "method": {"name": "r²SCAN with spin–orbit coupling, in the projected form, by second variation", "program": "dft", "known_error": "On insulators with first-row d³ or high-spin d⁵ ions in our tests, it missed the measured anisotropy by up to 0.35 meV per magnetic atom. On eight of those in the DFT code, second variation missed by up to 0.13 meV, which was half of that crystal's measured value, and gave the wrong sign for one with a tiny anisotropy. r²SCAN has no unique form for spins that can tilt. On 60 random magnets with small cells, in the DFT code but with older PAW data and coarser k-meshes, the spin–orbit part in its multicollinear form, which we trust less, differed from the projected form's by a median of 21%, and had the other sign for 6. In the projected form, second variation came within 10% of self-consistent runs for 56 of the 58 of those that had both."}, "notes": ["The anisotropy is for 0 K, and includes the dipolar energy. We haven't tested the orbital moments against measurements.", "An element's sites are numbered as they come in the structure.", "The remaining notes are on the crystal's structure and ground state.", "Without a U, the gap in r²SCAN+rVV10 of a compound with moments on an open d shell can be several times too narrow.", "r²SCAN+rVV10 can choose the wrong magnetic order, or give one to a crystal that really has none."], "caution": "Some of these results are doubtful; see the notes after them.", "values": {"anisotropy_constant_MJ_per_m3": 0.081, "anisotropy_energy_meV_per_magnetic_atom": 0.23, "easy_axis": "[−0.87 1 0.37]", "hard_axis": "[0.06 −0.15 1]", "direction_is_clear_of_the_known_error": false, "orbital_moments_μB": {"spins along [−0.87 1 0.37]": {"Mn": 0.013, "Br1": 0.002}, "spins along [1 0.70 0.35]": {"Mn": 0.007, "Br1": 0.002}}}, "structure": {"cell": {"a": 8.572, "b": 10.192, "c": 10.961, "alpha": 108.8, "beta": 97.52, "gamma": 92.87}, "sites": [["Mn", "2i", 0.1013, 0.0965, 0.3486], ["C", "2i", 0.0402, 0.7776, 0.195], ["C", "2i", 0.0582, 0.6377, 0.1381], ["C", "2i", 0.1024, 0.6532, 0.5034], ["C", "2i", 0.1122, 0.1658, 0.8234], ["C", "2i", 0.2055, 0.5909, 0.1592], ["C", "2i", 0.2177, 0.7577, 0.9146], ["C", "2i", 0.2185, 0.6197, 0.8381], ["C", "2i", 0.236, 0.5832, 0.4767], ["C", "2i", 0.2517, 0.9811, 0.7513], ["C", "2i", 0.2526, 0.8415, 0.6567], ["C", "2i", 0.2995, 0.8254, 0.2944], ["C", "2i", 0.3276, 0.6871, 0.2387], ["C", "2i", 0.3544, 0.8248, 0.9984], ["C", "2i", 0.3691, 0.1785, 0.9052], ["C", "2i", 0.3565, 0.5548, 0.8484], ["C", "2i", 0.3829, 0.6497, 0.5428], ["C", "2i", 0.392, 0.781, 0.6352], ["C", "2i", 0.4869, 0.7506, 0.0021], ["N", "2i", 0.1115, 0.0316, 0.7531], ["N", "2i", 0.1096, 0.78, 0.5913], ["N", "2i", 0.1589, 0.8709, 0.273], ["N", "2i", 0.2376, 0.2442, 0.9016], ["N", "2i", 0.3831, 0.0495, 0.8263], ["N", "2i", 0.4893, 0.6179, 0.9276], ["H", "2i", -0.0149, 0.608, 0.4522], ["H", "2i", 0.0441, 0.4303, 0.9206], ["H", "2i", 0.1119, 0.811, 0.9093], ["H", "2i", 0.114, 0.5631, 0.7712], ["H", "2i", 0.2268, 0.4828, 0.1151], ["H", "2i", 0.2241, 0.4802, 0.4037], ["H", "2i", 0.3592, 0.9321, 0.0609], ["H", "2i", 0.358, 0.4465, 0.7896], ["H", "2i", 0.3929, 0.9022, 0.3582], ["H", "2i", 0.4444, 0.6565, 0.2597], ["H", "2i", 0.4912, 0.6029, 0.5222], ["H", "2i", 0.504, 0.8352, 0.6901], ["Br", "2i", 0.1992, 0.2009, 0.1944], ["Br", "2i", 0.2793, 0.1906, 0.5599]], "relaxed_in": "r²SCAN+rVV10", "starting_structure": "a measured one from the Crystallography Open Database"}, "ground_state": {"method": "r²SCAN+rVV10", "program": "dft", "energy_above_hull_meV_per_atom": 218, "magnetic_order": "antiferromagnetic"}, "notes_on_the_results": {"notes": ["In the calculated order, spins are opposed in all of the Mn–Mn pairs at 4.82 Å. The real crystal's pattern can be another.", "Spin–orbit coupling is added to the collinear state by second variation. In r²SCAN the spin moments within atomic spheres are Mn ±4.06, Br1 ±0.04, Br2 ±0.03 μB. Without spin–orbit coupling, and on a rough k-mesh, the gap is about 1.2 eV.", "The easiest direction comes out as [−0.87 1 0.37]. Spins along [1 0.70 0.35] cost 0.227 meV per magnetic atom more, and along [0.06 −0.15 1], the hardest, 0.535. The barrier between the first two is K = 0.081 MJ/m³. In our tests on insulators semilocal functionals have missed by as much as this K, so which direction is easiest is in some doubt.", "In meV per magnetic atom, the energy along [1 0.70 0.35] less that along [−0.87 1 0.37] is made of +0.224 from spin–orbit coupling in second variation and +0.003 from the dipolar fields between the atoms (without a sample's shape). Half the change in each element's spin–orbit energy is Mn +0.166, C +0.000, N +0.000, H +0.000, Br +0.057. That splits what two elements cause together equally between them, and would add up to the first part if second order were exact.", "Orbital moments are means over a site's atoms, projected on orthogonalised (Löwdin) atomic orbitals, in second variation, and positive where parallel to the atom's spin.", "The dipolar part is summed over the spin density of the run without spin–orbit coupling. It leaves out each atom's field on itself, taking an atom to be all the points that lie nearest to it. With touching spheres as the atoms, it would be +0.006 meV per magnetic atom, in place of +0.003.", "In its projected form, r²SCAN sees the spin density only along the direction that is being tested, so a tilt of the spins away from that direction has no exchange field.", "The finest k-mesh has 96 points, with a smearing of 0.05 eV. The directions are compared by their free energies at that smearing. The PAW data and the cutoff, of 561 eV, are the defaults of the DFT code.", "The remaining notes are on the crystal's structure and ground state.", "Its volume ends 6% smaller than in the measured structure from which it began. The calculation leaves out thermal and zero-point expansion."]}, "run_times": {"this_property": ["r²SCAN single point (78 atoms, 12 k-points, spin-polarised): 51 s on 8 vCPUs (Intel Xeon).", "NumPy and SciPy, dipolar sum over the spin density: 92 s on 8 vCPUs (Intel Xeon).", "r²SCAN single point with force-theorem magnetic anisotropy, continued from the converged state, 2 runs (78 atoms, 12 k-points, spin-polarised): 1.9 min and 10 min (96-point k-mesh for the non-self-consistent bands) on 8 vCPUs (Intel Xeon).", "Together these used 2.0 vCPU-hours."]}}